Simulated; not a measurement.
{"series": "Co(CH2CHCH2)(CO)3* + H* → Co(CO)3* + CH3CHCH2*, on the clean faces of conductors", "what_changes": "the face", "about": "These values are gathered from the members' own records, and the series may have further members that aren't given here. A pair of members is compared in the methods that have both. The methods disagree on it if two put it in opposite orders, each by more than any stated margin, and it's otherwise too close to tell if one is within that margin. Signs are counted likewise. A percentage is null where the mean size is within the margin. Agreement between methods doesn't show that they're right.", "quantities": [{"quantity": "the reaction's energy, in eV", "methods_and_checks": ["Plane-wave PAW DFT. rev-vdW-DF2 made the structures and vibrations, from starts that learned potentials proposed, and r²SCAN+rVV10, optB88-vdW and RPBE are single points on those structures. optB88-vdW is close kin to rev-vdW-DF2, so their agreement shows little, and RPBE has no dispersion, so it binds large fragments too weakly. A star marks what is adsorbed. Each fragment is alone in its cell on a clean face, where a film that grows is crowded and rough. Energies are electronic, with no zero-point energy unless they say so. Against 9 binding energies of H, O and small molecules on Ru, Rh and Ir, derived from measurements, the mean absolute error was 0.33 eV (29% of the mean size) in rev-vdW-DF2, 0.49 (43%) in r²SCAN+rVV10, 0.33 (29%) in optB88-vdW and 0.29 (25%) in RPBE. In rev-vdW-DF2, all of them were too strong. RPBE's error is mostly that of NH₃ and two alkanes, which it binds too weakly or not at all. In rev-vdW-DF2, 7 differences between them of over 0.2 eV (0.61 on average) were 25% off, and 100% had the right sign. So rev-vdW-DF2 missed our pass mark (0.2 eV and 25%, with differences under 50% off and 85% right in sign). Trends between faces are barely tested. No measured case had a halogen, a precursor or a large ligand, or was on Mo or a compound. In all 26 whole reactions that were checked against tabulated enthalpies (of metal halides, carbonyls and RuO₄), all four methods put the way from the gaseous precursor to the film too far uphill, by a mean 1.6 to 1.9 eV a molecule (47% to 57% of the mean size). Their spread doesn't show this error, and how it's shared among the steps is unknown."], "members": [{"member": "Co(0001)", "note": "Co(CH2CHCH2)(CO)3* has a ligand that touches its Co only by another atom than the usual C, which is 2.51 Å away. Co(CH2CHCH2)(CO)3* changes the cell's moment by -3.0 μB in rev-vdW-DF2, but by +0.1 in r²SCAN+rVV10, so their magnetic states may differ. Co(CO)3* has a ligand that touches its Co only by another atom than the usual C, which is 2.59 Å away. Co(CO)3* has a ligand that touches its Co only by another atom than the usual C, which is 2.38 Å away.", "rev-vdW-DF2": -0.21, "r²SCAN+rVV10": -0.38, "optB88-vdW": -0.24, "RPBE": -0.39}, {"member": "CoAl(110)", "note": "Co(CH2CHCH2)(CO)3* is taken as it lands from the gas, with no full bond from its Co to the slab. A form with one may be much lower, and may be the one in which it lands on another face.", "rev-vdW-DF2": -2.85, "r²SCAN+rVV10": -3.01, "optB88-vdW": -2.79, "RPBE": -2.39}, {"member": "CoSi(100)", "note": "Co(CH2CHCH2)(CO)3* has a moment, but r²SCAN+rVV10 would make the whole slab a magnet. So that method ran without spin, and its energy includes rev-vdW-DF2's change with spin, of -0.00 eV.", "rev-vdW-DF2": -1.77, "r²SCAN+rVV10": -1.74, "optB88-vdW": -1.8, "RPBE": -2.16}, {"member": "CoSi₂(110)", "note": "Co(CH2CHCH2)(CO)3* is taken as it lands from the gas, with no full bond from its Co to the slab. A form with one may be much lower, and may be the one in which it lands on another face. ", "rev-vdW-DF2": -3.02, "r²SCAN+rVV10": -3.23, "optB88-vdW": -2.96, "RPBE": -2.69}, {"member": "CoSi₂(111)", "note": "Co(CH2CHCH2)(CO)3* is taken as it lands from the gas, with no full bond from its Co to the slab. A form with one may be much lower, and may be the one in which it lands on another face. ", "rev-vdW-DF2": -1.55, "r²SCAN+rVV10": -1.72, "optB88-vdW": -1.38, "RPBE": -1.09}], "agreement": {"margin": 0.05, "all methods but RPBE": {"on_each_member's_sign": {"agree": 5, "disagree": 0}, "on_each_pair's_order": {"agree": 9, "disagree": 0, "too_close_to_tell": 1}}, "all methods": {"on_each_member's_sign": {"agree": 5, "disagree": 0}, "on_each_pair's_order": {"agree": 9, "disagree": 0, "too_close_to_tell": 1}}, "r²SCAN+rVV10 against rev-vdW-DF2": {"on_each_member's_sign": {"agree": 5, "disagree": 0}, "on_each_pair's_order": {"agree": 9, "disagree": 0, "too_close_to_tell": 1}, "mean_difference": -0.136, "mean_absolute_difference_as_percent_of_the_mean_size": 7.9, "mean_absolute_difference_in_changes_between_members_as_percent_of_their_mean_size": 7.1}, "optB88-vdW against rev-vdW-DF2": {"on_each_member's_sign": {"agree": 5, "disagree": 0}, "on_each_pair's_order": {"agree": 10, "disagree": 0}, "mean_difference": 0.046, "mean_absolute_difference_as_percent_of_the_mean_size": 3.7, "mean_absolute_difference_in_changes_between_members_as_percent_of_their_mean_size": 7.1}, "RPBE against rev-vdW-DF2": {"on_each_member's_sign": {"agree": 5, "disagree": 0}, "on_each_pair's_order": {"agree": 10, "disagree": 0}, "mean_difference": 0.136, "mean_absolute_difference_as_percent_of_the_mean_size": 19.4, "mean_absolute_difference_in_changes_between_members_as_percent_of_their_mean_size": 33.8}}}, {"quantity": "the barrier, as the rise from the reactants to the highest of them, the top and the products, in eV", "methods_and_checks": ["Plane-wave PAW DFT. rev-vdW-DF2 made the structures and vibrations, from starts that learned potentials proposed, and r²SCAN+rVV10, optB88-vdW and RPBE are single points on those structures. optB88-vdW is close kin to rev-vdW-DF2, so their agreement shows little, and RPBE has no dispersion, so it binds large fragments too weakly. A star marks what is adsorbed. Each fragment is alone in its cell on a clean face, where a film that grows is crowded and rough. Energies are electronic, with no zero-point energy unless they say so. Against 15 barriers of small molecules on Ru, Rh, Ir and NiAl, derived from measurements (three are those of functionals that match molecular beams, one of them RPBE), the mean absolute error was 0.41 eV (46% of the mean size) in rev-vdW-DF2, 0.50 (55%) in r²SCAN+rVV10, 0.35 (39%) in optB88-vdW and 0.16 (18%) in RPBE. On average rev-vdW-DF2 put the 7 from the gas 0.56 eV (77%) too low, the 5 splittings on the surface 0.29 eV (31%) too low and the 3 recombinations 0.28 eV (22%) too high. In rev-vdW-DF2, 29 differences between them of over 0.2 eV (0.87 on average) were 58% off, and 86% had the right sign. So rev-vdW-DF2 missed our pass mark (0.2 eV and 25%, with differences under 50% off and 85% right in sign). RPBE met it. Trends between faces are barely tested. No measured case had a halogen, a precursor or a large ligand, or was on Mo or a silicide. In all 26 whole reactions that were checked against tabulated enthalpies (of metal halides, carbonyls and RuO₄), all four methods put the way from the gaseous precursor to the film too far uphill, by a mean 1.6 to 1.9 eV a molecule (47% to 57% of the mean size). Their spread doesn't show this error, and how it's shared among the steps is unknown."], "members": [{"member": "Co(0001)", "note": "Co(CH2CHCH2)(CO)3* has a ligand that touches its Co only by another atom than the usual C, which is 2.51 Å away. Co(CH2CHCH2)(CO)3* changes the cell's moment by -3.0 μB in rev-vdW-DF2, but by +0.1 in r²SCAN+rVV10, so their magnetic states may differ. Co(CO)3* has a ligand that touches its Co only by another atom than the usual C, which is 2.59 Å away. Co(CO)3* has a ligand that touches its Co only by another atom than the usual C, which is 2.38 Å away. The top changes the cell's moment by -2.6 μB in rev-vdW-DF2, but by +0.0 in r²SCAN+rVV10, so their magnetic states may differ.", "rev-vdW-DF2": 1.13, "r²SCAN+rVV10": 1.15, "optB88-vdW": 1.18, "RPBE": 1.16}, {"member": "CoSi(100)", "note": "Co(CH2CHCH2)(CO)3* has a moment, but r²SCAN+rVV10 would make the whole slab a magnet. So that method ran without spin, and its energy includes rev-vdW-DF2's change with spin, of -0.00 eV. ", "rev-vdW-DF2": 0.81, "r²SCAN+rVV10": 0.96, "optB88-vdW": 0.76, "RPBE": 0.65}, {"member": "CoSi₂(110)", "note": "On the lowest proposed path DFT couldn't converge this step's saddle, so the barrier is only an estimate, which may be too high or too low. Co(CH2CHCH2)(CO)3* is taken as it lands from the gas, with no full bond from its Co to the slab. A form with one may be much lower, and may be the one in which it lands on another face. ", "rev-vdW-DF2": 0.28, "r²SCAN+rVV10": 0.33, "optB88-vdW": 0.28, "RPBE": 0.4}, {"member": "CoSi₂(111)", "note": "On the lowest proposed path DFT couldn't converge this step's saddle, so the barrier is only an estimate, which may be too high or too low. Co(CH2CHCH2)(CO)3* is taken as it lands from the gas, with no full bond from its Co to the slab. A form with one may be much lower, and may be the one in which it lands on another face. ", "rev-vdW-DF2": 0.93, "r²SCAN+rVV10": 0.94, "optB88-vdW": 0.92, "RPBE": 1.18}], "agreement": {"margin": 0.05, "all methods but RPBE": {"on_each_member's_sign": {"agree": 4, "disagree": 0}, "on_each_pair's_order": {"agree": 5, "disagree": 0, "too_close_to_tell": 1}}, "all methods": {"on_each_member's_sign": {"agree": 4, "disagree": 0}, "on_each_pair's_order": {"agree": 4, "disagree": 0, "too_close_to_tell": 2}}, "r²SCAN+rVV10 against rev-vdW-DF2": {"on_each_member's_sign": {"agree": 4, "disagree": 0}, "on_each_pair's_order": {"agree": 5, "disagree": 0, "too_close_to_tell": 1}, "mean_difference": 0.0575, "mean_absolute_difference_as_percent_of_the_mean_size": 7.3, "mean_absolute_difference_in_changes_between_members_as_percent_of_their_mean_size": 16.9}, "optB88-vdW against rev-vdW-DF2": {"on_each_member's_sign": {"agree": 4, "disagree": 0}, "on_each_pair's_order": {"agree": 6, "disagree": 0}, "mean_difference": -0.0025, "mean_absolute_difference_as_percent_of_the_mean_size": 3.5, "mean_absolute_difference_in_changes_between_members_as_percent_of_their_mean_size": 11.6}, "RPBE against rev-vdW-DF2": {"on_each_member's_sign": {"agree": 4, "disagree": 0}, "on_each_pair's_order": {"agree": 5, "disagree": 0, "too_close_to_tell": 1}, "mean_difference": 0.06, "mean_absolute_difference_as_percent_of_the_mean_size": 17.8, "mean_absolute_difference_in_changes_between_members_as_percent_of_their_mean_size": 49.4}}}]}